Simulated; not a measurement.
{"formula": "CsAgBeF4", "space_group": "P2_1/m", "property": "relaxed structure and formation energy", "method": {"name": "r²SCAN", "program": "dft", "known_error": "On oxides and halides in our tests, it missed measured formation enthalpies by 0.07 eV per atom and volumes by 1% on average. Its competing phases and elements may have used any of our builds. Put on one zero, their energies agreed within 0.13 meV per atom in nine of ten, but about one magnetic run in fifty ended in another state."}, "notes": ["The hull is built from a list of measured and predicted phases of these elements, in the same method. Most of those were relaxed by a learned potential and then loosely by DFT, which in a few left the potential's cell as it was.", "In our tests the cohesive energies of 22 transition metals missed by 0.4 eV per atom on average, and a compound carries its elements' errors in proportion.", "A label such as F1 counts that element's sites, in the structure's order.", "The formation energy is relative to bcc Cs, fcc Ag, hcp Be and F₂ molecules.", "Our list of phases has no other structure of this formula, so none was compared.", "r²SCAN puts Cu's and Ag's filled d levels too high, so such a compound's gap is typically 1 to 2 eV too narrow, and can close."], "values": {"formation_energy_eV_per_atom": -2.747, "energy_above_hull_meV_per_atom": 1, "cohesive_energy_eV_per_atom": 4.3, "band_gap_eV": 3.18, "gap_is_direct": false, "least_direct_gap_eV": 3.54, "density_g_per_cm3": 4.8, "volume_Å3_per_atom": 16.11, "magnetic_order": "none", "dimensions_of_bonding": 3, "is_polar": false, "nearest_neighbours_Å": {"Be–F": 1.55, "Ag–F": 2.36, "Cs–F": 2.94}, "neighbours": {"Cs": "9 F at 2.94 to 3.17 Å [1 more F at 3.81 Å]", "Ag": "7 F at 2.36 to 2.87 Å [2 more F at 3.07 Å]", "Be": "4 F (3 at 1.55 and 1 at 1.56 Å) [BeF₄ tetrahedron]", "F1": "1 Be at 1.56 Å, 4 Ag (1 at 2.49, 1 at 2.65 and 2 at 2.87 Å) and 1 Cs at 2.94 Å", "F2": "1 Be at 1.55 Å, 1 Ag at 2.36 Å and 2 Cs at 3.00 Å", "F3": "1 Be at 1.55 Å, 1 Ag at 2.47 Å and 3 Cs (1 at 3.09, 1 at 3.14 and 1 at 3.17 Å)"}, "shortest_distances_of_other_pairs_Å": {"Ag–Be": 2.99, "Ag–Ag": 3.34, "Cs–Be": 3.51, "Cs–Ag": 3.84}, "lowest_mixture_of_other_formulas": [{"formula": "CsBeF3", "space_group": "Pnma", "share_of_atoms": 0.714, "formation_energy_eV_per_atom": -3.383, "structure_is_from": "the Materials Project"}, {"formula": "AgF", "space_group": "P6_3/mmc", "share_of_atoms": 0.286, "formation_energy_eV_per_atom": -1.159, "structure_is_from": "our own calculations"}], "energy_above_that_mixture_meV_per_atom": 1}, "structure": {"cell": {"a": 5.132, "b": 5.587, "c": 7.928, "beta": 97.2}, "sites": [["Cs", "2e", 0.2402, 0.25, 0.1212], ["Ag", "2e", 0.8202, 0.25, 0.4892], ["Be", "2e", 0.3521, 0.25, 0.6931], ["F", "2e", 0.3054, 0.25, 0.4945], ["F", "2e", 0.6515, 0.25, 0.7526], ["F", "4f", 0.2268, 0.021, 0.7583]], "relaxed_in": "r²SCAN", "before_relaxation": {"source": "a calculated one from the Alexandria database", "space_group": "P2_1/m", "cell": {"a": 5.291, "b": 5.713, "c": 8.085, "beta": 96.97}, "sites": [["Cs", "2e", 0.2324, 0.25, 0.1291], ["Ag", "2e", 0.8037, 0.25, 0.4728], ["Be", "2e", 0.3533, 0.25, 0.6981], ["F", "2e", 0.2756, 0.25, 0.5026], ["F", "2e", 0.6519, 0.25, 0.7346], ["F", "4f", 0.2471, 0.0229, 0.7732]]}}, "notes_on_the_results": {"notes": ["DFT reaches this structure both by itself and after a learned potential has taken the relaxation's first steps. No distortion of lower symmetry was looked for, except any that an order of spins or orbitals brings, so the crystal may be unstable against one.", "Through its 7 F, Ag shares edges with 4 Ag and 3 Be, and corners with 4 Ag and 1 Be. Through its 4 F, Be shares edges with 3 Ag, and a corner with 1 Ag. That count leaves out Cs.", "The AgF in the mixture lies 20 meV per atom below a measured form, which is in space group Fm-3m (COD 9008598).", "No moments survive from a start with parallel spins.", "The band gap is indirect, from the zone-boundary point k = (0.5, 0.5, 0) to Γ. The least direct gap lies at Γ. Here k is in the reciprocal axes of the conventional cell."]}, "run_times": {"relaxation_and_ground_state": ["The learned potential PET-MAD, first guess at the structure, which DFT may not use (14 atoms): 14 s on 4 vCPUs (AMD EPYC).", "r²SCAN single point, 3 runs (14 atoms): from 8 s (40 k-points, spin-polarised) to 11 s (180 k-points) on 4 vCPUs (AMD EPYC), summing to 28 s.", "r²SCAN relaxation, 2 runs (14 atoms): 9 s (24 k-points, 6 steps) and 13 s (40 k-points, 8 steps) on 4 vCPUs (AMD EPYC).", "r²SCAN single point with band energies (14 atoms, 40 k-points, bands at 98 k-points): 9 s on 16 vCPUs (Intel Xeon).", "r²SCAN single point with band energies (14 atoms, 40 k-points, bands at 15 k-points): 11 s on 4 vCPUs (Intel Xeon).", "Together these used 7.4 vCPU-minutes."]}}